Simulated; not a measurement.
{"formula": "Ca2RhPt3Al4", "space_group": "P-4m2", "property": "optical response and colour of a metal", "method": {"name": "r²SCAN", "program": "dft", "known_error": "In our tests on 21 metals, its reflectance near 633 nm missed the measured one by 4 percentage points in the median, but by 19 to 28 in copper, TiN and AuAl₂, and in an earlier test by 38 in VN."}, "notes": ["The spectrum is that of independent particles, without local fields or spin–orbit coupling. The free electrons' damping isn't calculated, but taken as 0.1 eV. The transitions between bands are smeared by 0.1 eV, and their lifetimes, which would smooth peaks and dips, are left out.", "A reflectance is a flat surface's at normal incidence, and the colour is that of its mirror reflection in daylight. They and ε are means over polarisations. The film is free-standing and has that mean ε, and the sunlight is AM1.5G. The sphere is far smaller than the wavelength, and a value for a range is a mean over photon energy.", "The lowest plasmon is taken as the first energy at which ε₁ rises through zero with an ε₂ under 2, or under 5 if that zero is sharp. The strongest peak of energy loss can lie far higher. Over 8 eV ε₁ often grazes zero, so the plasmon can be many eV wide, and another zero could have counted. Its energy hasn't been tested against measurement."], "structure": {"cell": {"a": 4.238, "c": 10.249}, "sites": [["Ca", "2g", 0, 0.5, 0.2423], ["Rh", "1a", 0, 0, 0], ["Pt", "1b", 0.5, 0.5, 0], ["Pt", "2g", 0, 0.5, 0.6339], ["Al", "1c", 0.5, 0.5, 0.5], ["Al", "1d", 0, 0, 0.5], ["Al", "2g", 0, 0.5, 0.8769]], "relaxed_in": "r²SCAN", "starting_structure": "a calculated one from the Alexandria database"}, "values": {"unscreened_plasma_energy_of_free_electrons_eV": 4.36, "least_unscreened_plasma_energy_over_polarisations_eV": 3.84, "polarisation_of_plasmon_and_onset": "across c", "lowest_plasmon_eV": 14.91, "interband_onset_eV": null, "reflectance_percent": {"450 nm": 57, "550 nm": 60, "633 nm": 66, "650 nm": 66}, "permittivity_at_633_nm": {"ε1": -9.5, "ε2": 15}, "interband_ε2": {"0.5 eV": 73, "0.75 eV": 66, "1 eV": 42, "1.25 eV": 31, "1.5 eV": 28, "2 eV": 14, "3 eV": 7.3, "5 eV": 5.3}, "plasmonic_quality_−ε1/ε2_at_633_nm": 0.63, "colour_CIELAB": {"L*": 83, "a*": 1, "b*": 4, "C*": 4}, "sunlight_absorbed_by_an_opaque_piece_percent": 34, "daylight_through_a_10_nm_film_percent": 30, "width_of_hyperbolic_range_eV": 0.0, "absorption_of_a_small_sphere_in_water_um2_per_um3": {"400 to 700 nm": 24, "700 to 1350 nm": 4.6}, "mean_interband_ε2_from_800_to_2500_nm": 47}, "ground_state": {"method": "r²SCAN", "program": "dft", "energy_above_hull_meV_per_atom": 20, "magnetic_order": "none"}, "notes_on_the_results": {"notes": ["The free electrons' plasma energy is 4.36 eV (4.6 across c and 3.8 along c). The plasmon is given for light polarised across c, where the crystal conducts best. That polarisation's ε₁ first rises through zero at 4.85 eV, but with an ε₂ of 4.1 that is too damped to count as a plasmon. With such a loss a zero counts only if its width is under a fifth of its energy, and this one's width is 2.42 eV. The lowest zero that is sharp, or has little loss, is the plasmon at 14.91 eV.", "Up to 8 eV, the mean ε₂ of the transitions between bands has a local peak of 76 at 0.6 eV. For light polarised across c, the ε₂ of the transitions between bands is already over 1 at 0.3 eV, the lowest energy that is looked at, so no onset is given. A clear window, in which it stays under 1 just above the plasmon, is looked for only where the plasmon lies under 5 eV.", "At 633 nm, by axis, ε is −6.8 + 17i across c and −15 + 11i along c. Depending on the polarisation, it reflects 60% across c and 76% along c, a contrast of 16 points.", "Between 0.5 and 5 eV, a small sphere of it in water absorbs with its most prominent peak at 3.28 eV, where its cross-section for each volume is 56 μm² per μm³ and ε is −2.4 + 4.2i for the polarisation that absorbs most. By 5 eV that cross-section has risen further, to 68. The sphere's plasmon needs ε₁ near −3.5 and a small ε₂.", "From 3.51 eV to 4.50 eV, ε₁ is negative for one polarisation and positive for another, and that is the widest of several such stretches. But to count as hyperbolic it has to be larger in size than ε₂ in both, and no such range is 0.05 eV wide. Within that stretch it comes nearest at 3.72 eV, where ε is −2.9 + 7.5i across c and 1.1 + 5.8i along c."]}, "run_times": {"this_property": ["r²SCAN single point with independent-particle optics (10 atoms, 300 k-points, 75-point k-mesh for the optics, 138 bands, k·p interpolation between the k-points): 54 s on 4 vCPUs (AMD EPYC)."]}}